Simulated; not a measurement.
{"formula": "Mn4GeS8", "space_group": "R-3m", "property": "plasma frequency and Fermi velocity", "method": {"name": "r²SCAN", "program": "The DFT code and BoltzTraP2 26.3.1", "known_error": "In our tests on 28 metals, its plasma frequencies missed the measured ones by 13% in the median and were mostly too high, most of all in the magnets Fe and FeSn, at 1.7 and 2.6 times the measured."}, "notes": ["BoltzTraP2 interpolated the bands from 111 irreducible k-points. The sums over the Fermi surface are at 300 K, without spin–orbit coupling. The plasma frequency is Drude's, unscreened. All electrons are taken to have one mean free path λ, which isn't calculated. Correlations that make electrons heavier are left out.", "These are the figures of the magnetic order that is given, and can change much with that order.", "The remaining notes are on the crystal's structure and ground state.", "Without a U, r²SCAN can turn an insulating sulfide or selenide with moments into a metal, as r²SCAN did GaV₄S₈ in our tests, though most such metals had no gap in HSE06 either.", "r²SCAN can give a metal moments that are too large, or that the real one lacks, and can choose the wrong order."], "caution": "The crystal's structure or ground state is in some doubt; see the notes after the results.", "structure": {"cell": {"a": 6.942, "c": 17.855}, "sites": [["Mn", "3a", 0, 0, 0], ["Mn", "9e", 0.5, 0, 0], ["Ge", "3b", 0, 0, 0.5], ["S", "6c", 0, 0, 0.2615], ["S", "18h", 0.1615, 0.8385, 0.5908]], "relaxed_in": "r²SCAN", "starting_structure": "a calculated one from the Alexandria database"}, "values": {"plasma_frequency_eV": 2.18, "rms_fermi_velocity_1e5_m_per_s": 2.94, "resistivity_times_mean_free_path_1e-16_ohm_m2": 32.7, "lowest_plasma_frequency_eV": 2.15, "highest_plasma_frequency_eV": 2.2, "resistivity_times_mean_free_path_along_best_axis_1e-16_ohm_m2": 32.4, "resistivity_times_mean_free_path_along_worst_axis_1e-16_ohm_m2": 33.3, "spin_polarisation_of_current_percent": 91}, "ground_state": {"method": "r²SCAN", "program": "dft", "energy_above_hull_meV_per_atom": 79, "magnetic_order": "ferromagnetic"}, "notes_on_the_results": {"notes": ["The plasma frequency is 2.20 eV in the ab plane and 2.15 along c, with a root mean square of 2.18.", "The resistivity times λ is 32.4 × 10⁻¹⁶ Ω m² in the ab plane and 33.3 along c, with a harmonic mean of 32.7.", "The mean plasma frequency is 2.14 eV for the majority spin and 0.46 eV for the minority spin, which add in squares. In these sums the two spins have 0.40 and 0.01 states per eV and atom, with root-mean-square velocities of 2.89 and 5.56 × 10⁵ m/s. With one relaxation time, the current's spin polarisation is 91%, in favour of the majority spin.", "The remaining notes are on the crystal's structure and ground state.", "Another structure of this formula, one built by analogy in space group F222, lies 10 meV per atom below the crystal.", "The Mn ions lie on a symmetry axis and, by a rough count from the net moment, may have their d level partly filled, and no run started from a Jahn–Teller distortion that alternates from ion to ion. So r²SCAN could have missed a gap that needs such a distortion, or an order of the orbitals or charges."]}, "run_times": {"this_property": ["r²SCAN single point with band energies, 3 runs (13 atoms, 7×7×7 k-mesh, spin-polarised): from 17 s (bands at 44 k-points) to 33 s (bands at 320 k-points) on 16 vCPUs (AMD EPYC), summing to 70 s.", "BoltzTraP2, band interpolation and Boltzmann transport, 2 runs (13 atoms, 9 bands): 4 s (111 irreducible k-points) and 5 s (44 irreducible k-points) on 4 vCPUs (AMD EPYC).", "Together these used 19 vCPU-minutes."]}}